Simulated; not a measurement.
{"formula": "NiAu6Zn2", "space_group": "C2/m", "property": "band gap", "method": {"name": "HSE06, without phonons or spin–orbit coupling", "program": "dft", "known_error": "In our tests HSE06 closed several narrow gaps, of up to 0.3 eV, and an optical one of 0.75 eV. A zero can also be false where the real crystal has a lower symmetry."}, "structure": {"cell": {"a": 8.612, "b": 4.088, "c": 8.424, "beta": 104.65}, "sites": [["Ni", "2a", 0, 0, 0], ["Au", "4i", 0.0015, 0, 0.6876], ["Au", "4i", 0.3331, 0, 0.4423], ["Au", "4i", 0.3372, 0, 0.096], ["Zn", "4i", 0.3356, 0, 0.7819]], "relaxed_in": "r²SCAN", "starting_structure": "a calculated one from the Alexandria database"}, "values": {"band_gap_eV": 0.0, "band_gap_with_spin_orbit_eV": null}, "ground_state": {"method": "r²SCAN", "program": "dft", "energy_above_hull_meV_per_atom": 38, "band_gap_eV": 0.0, "band_gap_with_spin_orbit_eV": 0.0, "magnetic_order": "none"}, "notes_on_the_results": {"notes": ["HSE06 with spin–orbit coupling wasn't run, since so plain a metal would have no gap with it either."]}, "run_times": {"this_property": ["HSE06 single point with band energies (9 atoms, 120 k-points, bands at 11 k-points): 39 s on 16 vCPUs (AMD EPYC)."]}}